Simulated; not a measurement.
{"formula": "BBr3", "space_group": "P6_3/m", "property": "electric field gradients and quadrupole couplings", "method": {"name": "r²SCAN+rVV10", "program": "dft", "known_error": "In our tests on 74 crystals, 83 quadrupole couplings of various elements lay typically 10% from the measured ones, and within 25% four times in five, though small ones can be far off."}, "notes": ["The gradients are for atoms at rest. Vzz is the tensor's principal value of largest size. A coupling is the size of eQVzz/h, for the isotope's tabulated quadrupole moment Q (Stone, IAEA, INDC(NDS)-0833, 2021).", "The remaining notes are on the crystal's structure and ground state.", "In a crystal of molecules, the gap in r²SCAN+rVV10 was typically 35 to 45% narrower than by G₀W₀ in our tests."], "values": {"sites": {"B": {"Vzz_1e21_V_per_m2": 2.24, "asymmetry": 0.0, "isotope": "11B", "quadrupole_coupling_size_MHz": 2.2, "highest_NQR_line_MHz": 1.1}, "Br": {"Vzz_1e21_V_per_m2": 46.3, "asymmetry": 0.5, "Vzz_axis": "at right angles to c (towards a neighbouring B)", "isotope": "79Br", "quadrupole_coupling_size_MHz": 346, "highest_NQR_line_MHz": 180}}}, "structure": {"cell": {"a": 6.391, "c": 6.717}, "sites": [["B", "2c", "1/3", "2/3", 0.25], ["Br", "6h", 0.045, 0.3611, 0.25]], "relaxed_in": "r²SCAN+rVV10", "starting_structure": "a measured one from the Crystallography Open Database"}, "ground_state": {"method": "r²SCAN+rVV10", "program": "dft", "energy_above_hull_meV_per_atom": 0, "magnetic_order": "none"}, "notes_on_the_results": {"notes": ["By Löwdin's projections, Br's p orbital along the axis of Vzz holds 1.39 electrons, and the two across it 1.86 each on average. These counts move charge from anions to cations, so they compare only between sites with like neighbours, and to about 0.03 electron. In our tests such counts followed large changes of a gradient, but not always those of about 10%."]}, "run_times": {"this_property": ["r²SCAN+rVV10 single point with electric field gradients (8 atoms, 6×6×6 k-mesh): 12 s on 4 vCPUs (Intel Xeon).", "r²SCAN+rVV10 single point (8 atoms, 6×6×6 k-mesh): 14 s on 4 vCPUs (Intel Xeon).", "Together these used 1.7 vCPU-minutes."]}}